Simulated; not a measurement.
{"formula": "SrBi2O4", "space_group": "R-3m", "property": "Seebeck coefficient against doping and temperature", "of": {"carriers": "electrons"}, "method": {"name": "Boltzmann equation at a constant relaxation time, on r²SCAN's bands with spin–orbit coupling and without rVV10", "program": "The DFT code and BoltzTraP2 26.3.1", "known_error": "In our only tests with gaps over 1 eV in r²SCAN, on three oxides and TiCoSb, whose gaps reach 2.2 eV, it fell short of all 14 measured coefficients, typically by a third. Our checks add no k-points between the lines that a note describes, so a value can occasionally be off by several times what they show, above all where many bands cross near an edge, as in a supercell."}, "notes": ["Each mass is that of one parabolic band with as many electrons and the same conductivity or Seebeck coefficient.", "While one sign of carrier conducts, the coefficient depends on how the relaxation time changes with energy, and not on its length. The second set of values has scattering in proportion to the density of states, which in doped crystals missed measurements by more, nearly always falling short, and sometimes had the wrong sign.", "Doping only moves the Fermi level in the static crystal's bands, which is crude at 10²¹ per cm³. Phonon drag and polarons are left out, and whether the crystal can be so doped or so heated isn't calculated.", "The remaining notes are on the crystal's structure and ground state.", "Without spin–orbit coupling, a wide gap in r²SCAN+rVV10 of an oxide of Bi is typically within about 10% of the measured edge of absorption."], "caution": "Some of these results are doubtful; see the notes after them.", "values": {"net_doping_per_cm3": [1e+18, 1e+19, 1e+20, 1e+21], "seebeck_coefficient_microvolt_per_K": {"300 K": [-707, -508, -310, -116], "600 K": [-764, -566, -367, -169], "900 K": [-792, -594, -395, -195]}, "seebeck_coefficient_with_scattering_by_density_of_states_microvolt_per_K": {"300 K": [-704, -506, -308, -116], "600 K": [-761, -562, -364, -165], "900 K": [-789, -590, -392, -191]}, "seebeck_coefficient_by_axis_microvolt_per_K": {"a": {"300 K": [-707, -509, -310, -116], "600 K": [-764, -566, -368, -169], "900 K": [-793, -594, -396, -195]}, "c": {"300 K": [-662, -464, -267, -89], "600 K": [-732, -533, -336, -144], "900 K": [-768, -569, -371, -175]}}, "conductivity_over_relaxation_time_1e18_per_ohm_m_s": {"300 K": [0.013, 0.13, 1.3, 13], "600 K": [0.013, 0.13, 1.3, 13], "900 K": [0.012, 0.12, 1.2, 12]}, "conductivity_over_relaxation_time_by_axis_1e18_per_ohm_m_s": {"a": {"300 K": [0.019, 0.19, 1.9, 19], "600 K": [0.019, 0.19, 1.9, 19], "900 K": [0.018, 0.18, 1.8, 18]}, "c": {"300 K": [0.00041, 0.0041, 0.04, 0.29], "600 K": [0.0003, 0.003, 0.03, 0.26], "900 K": [0.00025, 0.0025, 0.025, 0.23]}}, "fermi_level_above_the_conduction_band_bottom_eV": {"300 K": [-0.16, -0.1, -0.04, 0.05], "600 K": [-0.35, -0.23, -0.11, 0.03], "900 K": [-0.56, -0.38, -0.2, 0.0]}, "conductivity_mass_in_electron_masses": {"300 K": [2.2, 2.2, 2.2, 2.2], "600 K": [2.2, 2.2, 2.2, 2.2], "900 K": [2.3, 2.3, 2.3, 2.3]}, "seebeck_mass_in_electron_masses": {"300 K": [5.2, 5.2, 5.1, 4.3], "600 K": [4.1, 4.1, 4.0, 3.6], "900 K": [3.4, 3.4, 3.3, 3.1]}, "highest_power_factor_over_relaxation_time_1e10_W_per_m_K2_s": {"300 K": 19, "600 K": 36, "900 K": 46}, "doping_at_that_power_factor_per_cm3": {"300 K": 5e+20, "600 K": 1e+21, "900 K": 1e+21}, "seebeck_coefficient_at_that_power_factor_microvolt_per_K": {"300 K": -166, "600 K": -172, "900 K": -195}, "gap_of_these_bands_eV": 2.56}, "structure": {"cell": {"a": 3.966, "c": 29.43}, "sites": [["Sr", "3a", 0, 0, 0], ["Bi", "6c", 0, 0, 0.2275], ["O", "6c", 0, 0, 0.1041], ["O", "6c", 0, 0, 0.2957]], "relaxed_in": "r²SCAN+rVV10", "starting_structure": "a calculated one from the Alexandria database"}, "ground_state": {"method": "r²SCAN+rVV10", "program": "dft", "energy_above_hull_meV_per_atom": 72, "magnetic_order": "none"}, "notes_on_the_results": {"notes": ["The bands have a gap of 2.56 eV, against a gap of 2.63 eV without spin–orbit coupling.", "Within 0.3 eV of their bottom, the conduction bands have minima at the zone-boundary point k = (0.5, 0, 0.5) (3 valleys). Here k is in the reciprocal axes of the conventional cell. Valleys with a barrier of under 15 meV between them count as one. Where two bands cross, the interpolation can make the crossing look like a valley.", "The sums count the calculated bands' states within 1.2 eV of the band edges, with BoltzTraP2's limit on the Fermi function's argument (fd._FD_XMAX) set to 60. For the second set, our script finds the mean squared velocity at each energy in bins of 0.005 meV, on up to eight randomly shifted k-meshes.", "BoltzTraP2 interpolated the bands from 700 k-points that symmetry leaves distinct, and misses further points near the edges by about 1 meV. The crystal's lattice planes lie up to 9.8 Å apart, so each k-point near a band edge was put on a line of 16 across the zone, at right angles to those planes. As a check, the sums were repeated with lines of half as many, and with a Fourier series that is smoother from one line to the next, each time with other random shifts. That changes the given tables of Seebeck coefficients and conductivities by 1% or less, with a coefficient's size taken as at least 86 μV/K and at most 500.", "The values without an axis are for grains of all orientations side by side. It can conduct under 5% as well along c as it does at best, so the coefficient there is of little use.", "The highest power factor is sought among the dopings of 10¹⁷ to 10²¹ per cm³ that give the coefficient the carriers' own sign, and leave the Fermi level within 0.5 eV of the gap. At 900 K it is still rising at one of those limits.", "The remaining notes are on the crystal's structure and ground state.", "The crystal lies 72 meV per atom above another structure of this formula, one from the Materials Project in space group C2/m."]}, "run_times": {"this_property": ["r²SCAN single point, 2 runs (7 atoms): 6 s (100 k-points) and 10 s (392 k-points) on 4 vCPUs (Intel Xeon).", "r²SCAN single point with band energies, 2 runs (7 atoms, 100 k-points): 8 s (bands at 25 k-points) and 10 s (bands at 60 k-points) on 4 vCPUs (Intel Xeon).", "r²SCAN+SOC single point with band energies, 2 runs (7 atoms, 100 k-points): 8 s (bands at 140 k-points) and 12 s (bands at 48 k-points) on 16 vCPUs.", "r²SCAN+SOC single point with band energies, 3 runs (7 atoms, 100 k-points, bands at 186 k-points): 44 s to 1.7 min each on 4 vCPUs (Intel Xeon), summing to 4.1 min.", "BoltzTraP2, band interpolation and Boltzmann transport, 3 runs (7 atoms, 6 bands): from 11 s to 16 s (both of those: 700 irreducible k-points) on 4 vCPUs (AMD EPYC), summing to 39 s.", "BoltzTraP2, band interpolation and search for valleys (7 atoms, 6 bands, 148 irreducible k-points): 3 s on 4 vCPUs (AMD EPYC).", "Together these used 27 vCPU-minutes."]}}